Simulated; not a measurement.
{"formula": "CaBi2O4", "space_group": "Fdd2", "property": "band gap under pressure", "method": {"name": "r²SCAN, from cells of slightly less and more volume with the shape and atoms relaxed, at 0 K", "program": "dft", "known_error": "In our tests of r²SCAN on nine mostly stiff crystals without moments, the gap's dE/d ln V was on average 1.0 eV from the measured one and its dE/dP 7 meV per GPa, though a soft crystal's error per GPa can be many times that."}, "notes": ["The slopes leave out spin–orbit coupling, which can change them.", "The remaining notes are on the crystal's structure and ground state.", "The gap in r²SCAN is typically 20 to 30% too narrow, by our tests.", "With spin–orbit coupling a gap in r²SCAN is usually too narrow, so it needn't be nearer the real one than the gap without."], "values": {"gap_slope_with_pressure_meV_per_GPa": -38.2, "gap_slope_with_log_volume_eV": 3.14, "least_direct_gap_slope_with_log_volume_eV": 2.37, "hydrostatic_bulk_modulus_GPa": 82.3}, "structure": {"cell": {"a": 11.526, "b": 12.029, "c": 6.681}, "sites": [["Ca", "8a", 0, 0, 0], ["Bi", "16b", 0.0487, 0.2417, 0.7488], ["O", "16b", 0.1299, 0.1657, 0.4911], ["O", "16b", 0.1167, 0.4059, 0.2422]], "relaxed_in": "r²SCAN", "starting_structure": "a calculated one from the Alexandria database"}, "ground_state": {"method": "r²SCAN", "program": "dft", "energy_above_hull_meV_per_atom": 135, "band_gap_eV": 1.76, "band_gap_with_spin_orbit_eV": 1.11, "magnetic_order": "none"}, "notes_on_the_results": {"notes": ["With 2% less and more volume (steps of 0.02 in ln V), and the shape and atoms relaxed, the pressure changes by +1.76 and −1.53 GPa, which is a bulk modulus of 82.3 GPa. Each 1% of volume changes a by 0.51%, b by 0.28% and c by 0.21%.", "The r²SCAN gap changes by −62 meV when squeezed and by +64 meV when stretched, so dE/d ln V is 3.14 eV and dE/dP is −38.2 meV per GPa.", "The least direct gap changes by −46 meV when squeezed and by +49 meV when stretched, so its dE/d ln V is 2.37 eV and its dE/dP is −28.8 meV per GPa.", "The remaining notes are on the crystal's structure and ground state.", "The crystal lies 135 meV per atom above another structure of this formula, one from the Materials Project in space group C2/c."]}, "run_times": {"this_property": ["r²SCAN relaxation in a fixed cell, 6 runs (14 atoms, 180 k-points): from 24 s (3 steps) to 62 s (6 steps) on 16 vCPUs (Intel Xeon), summing to 3.9 min.", "r²SCAN single point with band energies, 3 runs (14 atoms, 45 k-points): from 30 s (bands at 50 k-points) to 31 s (bands at 34 k-points) on 4 vCPUs (Intel Xeon), summing to 91 s.", "Together these used 68 vCPU-minutes."]}}